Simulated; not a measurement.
{"formula": "Y2Nb4Al3C3", "space_group": "C2/c", "property": "electric field gradients and quadrupole couplings", "method": {"name": "r²SCAN", "program": "dft", "known_error": "In our tests on 74 crystals, none a known magnet or with a U, 83 quadrupole couplings lay typically 10% from the measured ones, but small ones can be far off, and in four salts with nearly degenerate d orbitals Fe's Mössbauer splittings were mostly 1.6 to 3 times too large."}, "notes": ["The gradients are for atoms at rest. Vzz is the tensor's principal value of largest size. A coupling is the size of eQVzz/h, for the isotope's tabulated quadrupole moment Q (Stone, IAEA, INDC(NDS)-0833, 2021). A site's number counts its element's sites in the structure's order.", "The gradients are those of the magnetic state, whose order, uneven filling of the orbitals or slight distortion can give a site a gradient or an asymmetry that the structure's symmetry forbids. Where it makes a site's atoms differ, the largest is given. An NQR line leaves out the hyperfine field of that order, which would split it."], "caution": "Some of these results are doubtful; see the notes after them.", "values": {"sites": {"Y": {"Vzz_1e21_V_per_m2": 4.5, "asymmetry": 0.49}, "Nb1": {"Vzz_1e21_V_per_m2": -3.16, "asymmetry": 0.84, "isotope": "93Nb", "quadrupole_coupling_size_MHz": 24.5, "highest_NQR_line_MHz": 3.84}, "Nb2": {"Vzz_1e21_V_per_m2": 3.18, "asymmetry": 0.9, "isotope": "93Nb", "quadrupole_coupling_size_MHz": 24.6, "highest_NQR_line_MHz": 3.82}, "Al1": {"Vzz_1e21_V_per_m2": -3.38, "asymmetry": 0.22, "Vzz_axis": "at 90° to its shortest bond (to Al)", "isotope": "27Al", "quadrupole_coupling_size_MHz": 12.0, "highest_NQR_line_MHz": 3.56}, "Al2": {"Vzz_1e21_V_per_m2": -3.6, "asymmetry": 0.27, "Vzz_axis": "at 89° to its shortest bond (to Al)", "isotope": "27Al", "quadrupole_coupling_size_MHz": 12.8, "highest_NQR_line_MHz": 3.77}, "C1": {"Vzz_1e21_V_per_m2": 1.25, "asymmetry": 0.28}, "C2": {"Vzz_1e21_V_per_m2": -0.78, "asymmetry": 0.35}}}, "structure": {"cell": {"a": 9.773, "b": 5.631, "c": 14.52, "beta": 103.37}, "sites": [["Y", "8f", 0.041, 0.0803, 0.8857], ["Nb", "8f", 0.1106, 0.4051, 0.079], ["Nb", "8f", 0.2289, 0.4217, 0.421], ["Al", "4e", 0, 0.4239, 0.25], ["Al", "8f", 0.247, 0.1604, 0.2518], ["C", "4c", 0.25, 0.25, 0], ["C", "8f", 0.0869, 0.2613, 0.4999]], "relaxed_in": "r²SCAN", "starting_structure": "a calculated one from the Open Quantum Materials Database"}, "ground_state": {"method": "r²SCAN", "program": "dft", "energy_above_hull_meV_per_atom": 0, "magnetic_order": "ferromagnetic", "kind_of_order_is_decided_in_this_method": false}, "notes_on_the_results": {"notes": ["By Löwdin's projections, Al1's p orbital along the axis of Vzz holds 1.00 electrons, and the two across it 0.73 each on average; Al2's p orbital along the axis of Vzz holds 1.01 electrons, and the two across it 0.73 each on average. These counts move charge from anions to cations, so they compare only between sites with like neighbours, and to about 0.03 electron. In our tests such counts followed large changes of a gradient, but not always those of about 10%.", "At Y, Nb1, Nb2, C1 and C2, a coarser mesh of k-points may change the gradient by up to a quarter, or by 0.04 × 10²¹ V/m² where it is small.", "Where the asymmetry is near 1, Vzz's sign and axis say little.", "The remaining notes are on the crystal's structure and ground state.", "The magnetic order is undecided, since the lowest states are too close to rank with confidence. DFT often gives a metal weak moments that the real one lacks, so this one's may not be real."]}, "run_times": {"this_property": ["r²SCAN single point with electric field gradients, 2 runs (24 atoms, spin-polarised): 73 s (243 k-points) and 2.8 min (540 k-points) on 16 vCPUs (AMD EPYC).", "r²SCAN single point (24 atoms, 243 k-points, spin-polarised): 86 s on 16 vCPUs (AMD EPYC).", "Together these used 87 vCPU-minutes."]}}